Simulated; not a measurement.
{"formula": "CsAuI4O12", "space_group": "P-1", "property": "Bader charges", "method": {"name": "r²SCAN, with Bader's analysis of the density", "program": "our DFT code", "known_error": "In our tests on over 100 crystals, our DFT code's and VASP's mean charges of an element differed by 0.01 e in the median, and by about 0.3 e at most, in perchlorates, where our DFT code's match a calculation with all the electrons."}, "notes": ["Sites are numbered by element in the order of the structure's list, and are given only where an element's atoms differ by 0.05 e or more.", "A Bader charge is not an oxidation state: in a salt it's usually smaller, and in an alloy it also counts how the atoms share the space.", "Our own script averages the atoms' charges, and gives any maximum of the density on a bond between two like atoms of a non-metal or metalloid to those atoms.", "The values leave out spin–orbit coupling.", "The remaining notes are on the crystal's structure and ground state.", "In our tests on compounds of Rh, Ir, Pd, Pt or Au with oxygen or a halogen, the gap in r²SCAN was typically 30 to 50% narrower than HSE06's, which may itself be too wide."], "values": {"mean_charges_e": {"Cs": 0.92, "Au": 1.27, "I": 2.69, "O": -1.08}, "charges_of_unlike_sites_e": {"O1": -1.09, "O2": -1.1, "O3": -1.1, "O4": -1.11, "O5": -1.0, "O6": -1.02, "O7": -1.11, "O8": -1.1, "O9": -1.13, "O10": -1.03, "O11": -1.11, "O12": -1.04}, "mean_basin_volumes_Å3": {"Cs": 34.4, "Au": 19.6, "I": 16.7, "O": 15.9}}, "structure": {"cell": {"a": 7.753, "b": 7.965, "c": 10.977, "alpha": 75.13, "beta": 72.15, "gamma": 84.69}, "sites": [["Cs", "2i", 0.0529, 0.1813, 0.1428], ["Au", "2i", 0.4301, 0.9513, 0.7886], ["I", "2i", 0.2426, 0.3471, 0.7488], ["I", "2i", 0.2314, 0.7932, 0.4667], ["I", "2i", 0.2857, 0.287, 0.4145], ["I", "2i", 0.3374, 0.661, 0.1008], ["O", "2i", 0.047, 0.4127, 0.8631], ["O", "2i", 0.0581, 0.3125, 0.3991], ["O", "2i", 0.1368, 0.3215, 0.6276], ["O", "2i", 0.1782, 0.9815, 0.5342], ["O", "2i", 0.2222, 0.1097, 0.845], ["O", "2i", 0.3008, 0.7591, 0.9342], ["O", "2i", 0.2933, 0.8493, 0.1666], ["O", "2i", 0.3086, 0.6532, 0.5971], ["O", "2i", 0.3444, 0.5143, 0.3404], ["O", "2i", 0.3632, 0.2126, 0.2526], ["O", "2i", 0.4194, 0.3533, 0.9442], ["O", "2i", 0.4817, 0.8569, 0.3724]], "relaxed_in": "r²SCAN", "starting_structure": "a measured one from the Crystallography Open Database"}, "ground_state": {"method": "r²SCAN", "program": "our DFT code", "energy_above_hull_meV_per_atom": 0, "magnetic_order": "none"}, "run_times": {"this_property": ["Our DFT code, r²SCAN single point with Bader charges (36 atoms, 72 k-points): 38 s on 16 vCPUs (AMD EPYC)."]}}